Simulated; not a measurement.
{"formula": "RbTlFeCl5", "space_group": "C2/c", "property": "Bader charges", "method": {"name": "r²SCAN+U+rVV10 (U = 2.5 eV on Fe), with Bader's analysis of the density", "program": "our DFT code", "known_error": "In our tests on over 100 crystals, our DFT code's and VASP's mean charges of an element differed by 0.01 e in the median, and by about 0.3 e at most, in perchlorates, where our DFT code's match a calculation with all the electrons."}, "notes": ["Sites are numbered by element in the order of the structure's list, and are given only where an element's atoms differ by 0.05 e or more.", "A Bader charge is not an oxidation state: in a salt it's usually smaller, and in an alloy it also counts how the atoms share the space.", "Our own script averages the atoms' charges, and gives any maximum of the density on a bond between two like atoms of a non-metal or metalloid to those atoms.", "The values leave out spin–orbit coupling.", "The remaining notes are on the crystal's structure and ground state.", "In our tests on five chlorides and bromides, the gap in r²SCAN with a U was up to 1.5 eV too narrow.", "r²SCAN+U+rVV10 can choose the wrong magnetic order, or give one to a crystal that really has none."], "caution": "The crystal's structure or ground state is in some doubt; see the notes after the results.", "structure": {"cell": {"a": 10.399, "b": 14.62, "c": 9.249, "beta": 136.04}, "sites": [["Rb", "4a", 0, 0, 0], ["Tl", "4e", 0, 0.3377, 0.25], ["Fe", "4e", 0, 0.6493, 0.25], ["Cl", "4e", 0, 0.1472, 0.25], ["Cl", "8f", 0.1943, 0.4473, 1.0153], ["Cl", "8f", 0.1427, 0.2695, 0.7008]], "relaxed_in": "r²SCAN+U+rVV10 (U = 2.5 eV on Fe)", "starting_structure": "a calculated one from the Alexandria database"}, "values": {"mean_charges_e": {"Rb": 0.88, "Tl": 0.77, "Fe": 1.61, "Cl": -0.65}, "charges_of_unlike_sites_e": {"Cl1": -0.74, "Cl2": -0.65, "Cl3": -0.6}, "mean_basin_volumes_Å3": {"Rb": 28.7, "Tl": 34.7, "Fe": 11.1, "Cl": 33.8}}, "ground_state": {"method": "r²SCAN+U+rVV10", "program": "our DFT code", "energy_above_hull_meV_per_atom": 74, "magnetic_order": "antiferromagnetic"}, "notes_on_the_results": {"notes": ["The remaining notes are on the crystal's structure and ground state.", "The crystal's relaxation moved far from the starting structure."]}, "run_times": {"this_property": ["Our DFT code, r²SCAN+U+rVV10 single point with Bader charges (16 atoms, 90 k-points, spin-polarised): 37 s on 16 vCPUs (AMD EPYC)."]}}